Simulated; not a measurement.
{"formula": "CrMnIr6", "space_group": "P-6m2", "property": "Mössbauer parameters", "of": {"nucleus": "193Ir"}, "method": {"name": "r²SCAN", "program": "dft", "known_error": "These runs use the DFT code's usual PAW data, as the ground state did."}, "notes": ["The hyperfine field rests on the calculated magnetic order, leaves out its orbital and dipolar parts, which can be as large, and isn't given as a value. It has hardly been tested at this nucleus, and may be several times off.", "Spin–orbit coupling is left out, which can move the gradients at and beside Ir. In our tests it moved some heavy elements' by next to nothing, and Bi's in Bi₂Se₃ by over half.", "The gradients are those of the magnetic state, whose order, uneven filling of the orbitals or slight distortion can give a site a gradient or an asymmetry that the structure's symmetry forbids.", "A range runs over a site's atoms, which the magnetic state makes differ.", "The remaining notes are on the crystal's structure and ground state.", "r²SCAN puts the magnetic metals Cr, Fe and Co too low in energy beside many of their compounds, so one that has been made can seem unstable, most of all where that element is among its competing phases.", "r²SCAN can give a metal moments that are too large, or that the real one lacks, and can choose the wrong order."], "caution": "Some of these results are doubtful; see the notes after them.", "values": {"sites": {"Ir1": {"isomer_shift_mm_per_s": {"from": 0.49, "to": 0.55}, "quadrupole_splitting_mm_per_s": {"from": -0.24, "to": 0.39}, "Vzz_1e21_V_per_m2": {"from": -1.46, "to": 2.55}, "asymmetry": {"from": 0.12, "to": 0.71}, "contact_hyperfine_field_T": null}, "Ir2": {"isomer_shift_mm_per_s": {"from": 0.45, "to": 0.49}, "quadrupole_splitting_mm_per_s": {"from": 0.22, "to": 0.42}, "Vzz_1e21_V_per_m2": {"from": 1.37, "to": 2.65}, "asymmetry": {"from": 0.2, "to": 0.59}, "Vzz_axis": "at right angles to c", "contact_hyperfine_field_T": null}}, "mean_isomer_shift_mm_per_s": 0.5}, "structure": {"cell": {"a": 5.429, "c": 4.32}, "sites": [["Cr", "1a", 0, 0, 0], ["Mn", "1d", "1/3", "2/3", 0.5], ["Ir", "3j", 0.4987, 0.5013, 0], ["Ir", "3k", 0.8352, 0.1648, 0.5]], "relaxed_in": "r²SCAN", "starting_structure": "a calculated one from the Open Quantum Materials Database"}, "ground_state": {"method": "r²SCAN", "program": "dft", "energy_above_hull_meV_per_atom": 46, "magnetic_order": "ferrimagnetic"}, "notes_on_the_results": {"notes": ["The parameters are for atoms at rest. Velocities are for the γ ray of 73 keV. The splitting has the sign of eQVzz, for the ground level's tabulated quadrupole moment Q of +751 mb (Stone, IAEA, INDC(NDS)-0833, 2021). A site's number counts its element's sites in the structure's order.", "At Ir1, a coarser mesh of k-points changes the quadrupole splitting by 0.08 mm/s.", "At Ir1 the calculation gives a contact hyperfine field of −57.4 to −1.5 T, counted as positive along the crystal's net spin moment.", "At Ir2, a coarser mesh of k-points changes the quadrupole splitting by 0.02 mm/s.", "At Ir2 the calculation gives a contact hyperfine field of −43.4 to +7.7 T, counted as positive along the crystal's net spin moment.", "By Löwdin's projections in the DFT code, Ir1's d orbitals hold 7.91 electrons, and dxy + dx²−y² − (dxz + dyz)/2 − dz² is +0.01, with z along the axis of Vzz; Ir2's d orbitals hold 7.89 electrons, and dxy + dx²−y² − (dxz + dyz)/2 − dz² is −0.08, with z along the axis of Vzz. These counts move charge from anions to cations, so they compare only between sites with like neighbours, and to about 0.03 electron. A positive imbalance makes Vzz more positive, but uneven p orbitals, which aren't counted, often outweigh it.", "The isomer shift is against Ir metal, from the density at the nucleus by a straight line that is fitted to the measured shifts of 7 sites. So few sites make the known error itself unsure, and five of them are complex ions, which we calculated in salts of our own choice."]}, "run_times": {"this_property": ["r²SCAN single point with electric field gradients (32 atoms, 240 k-points, spin-polarised): 9.3 min on 16 vCPUs (Intel Xeon).", "r²SCAN single point with electric field gradients on a coarser k-mesh as a check (32 atoms, 128 k-points, spin-polarised): 1.9 min on 16 vCPUs (Intel Xeon).", "r²SCAN single point (32 atoms, 432 k-points, spin-polarised): 39 min on 16 vCPUs (AMD EPYC).", "Together these used 14 vCPU-hours."]}}